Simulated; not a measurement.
{"formula": "Rb2RuCl4F2", "space_group": "C2/m", "property": "Mössbauer parameters", "of": {"nucleus": "99Ru"}, "method": {"name": "r²SCAN+rVV10", "program": "dft", "known_error": "In our tests its isomer shifts missed 11 measured ones by 0.06 mm/s on average, of a range of 1.9."}, "notes": ["The parameters are for atoms at rest. Velocities are for the γ ray of 89.4 keV. The coupling is eQVzz, for the excited level's tabulated quadrupole moment Q of +231 mb (Stone, IAEA, INDC(NDS)-0833, 2021).", "The hyperfine field rests on the calculated magnetic order, leaves out its orbital and dipolar parts, which can be as large, and isn't given as a value. In our tests on two oxides, with parallel spins, it was 0.9 and 2.9 times the measured one.", "The isomer shift is against Ru metal, from the density at the nucleus by a straight line that is fitted to the measured shifts of 11 sites. Four of those are complex ions, which we calculated in salts of our own choice. We haven't compared this nucleus's calculated couplings with measured ones.", "The gradients are those of the magnetic state, whose order, uneven filling of the orbitals or slight distortion can give a site a gradient or an asymmetry that the structure's symmetry forbids.", "The gradient at Ru depends on how its open d shell is filled, which spin–orbit coupling, left out here, can change. In our tests on four salts of Fe with nearly degenerate d orbitals, the splittings were mostly 1.6 to 3 times too large.", "The remaining notes are on the crystal's structure and ground state.", "Without a U, the gap in r²SCAN+rVV10 of a compound with moments on an open d shell can be several times too narrow.", "r²SCAN+rVV10 can choose the wrong magnetic order, or give one to a crystal that really has none."], "caution": "The crystal's structure or ground state is in some doubt; see the notes after the results.", "values": {"sites": {"Ru": {"isomer_shift_mm_per_s": -0.3, "quadrupole_coupling_mm_per_s": 1.27, "Vzz_1e21_V_per_m2": 16.5, "asymmetry": 0.06, "Vzz_axis": "towards a neighbouring F", "contact_hyperfine_field_T": null}}}, "structure": {"cell": {"a": 9.077, "b": 9.842, "c": 6.664, "beta": 132.64}, "sites": [["Rb", "4g", 0, 0.2161, 0], ["Ru", "2c", 0, 0, 0.5], ["Cl", "4h", 0, 0.239, 0.5], ["Cl", "4i", 0.2808, 0, 0.9714], ["F", "4i", 0.1638, 0, 0.419]], "relaxed_in": "r²SCAN+rVV10", "starting_structure": "a calculated one, made by putting other elements into a structure from the Materials Project or the Crystallography Open Database and relaxing it with the learned potential PET-OMat"}, "ground_state": {"method": "r²SCAN+rVV10", "program": "dft", "energy_above_hull_meV_per_atom": 8, "magnetic_order": "antiferromagnetic"}, "notes_on_the_results": {"notes": ["At Ru the calculation gives a contact hyperfine field of size 38.9 T.", "By Löwdin's projections, Ru's d orbitals hold 6.28 electrons, and dxy + dx²−y² − (dxz + dyz)/2 − dz² is +0.90, with z along the axis of Vzz. These counts move charge from anions to cations, so they compare only between sites with like neighbours, and to about 0.03 electron. A positive imbalance makes Vzz more positive, but uneven p orbitals, which aren't counted, often outweigh it.", "The remaining notes are on the crystal's structure and ground state.", "The ground state leaves out spin–orbit coupling, which is strong on Ru, and can change or remove the moments, and with them the order and any gap."]}, "run_times": {"this_property": ["r²SCAN+rVV10 single point with electric field gradients (18 atoms, 96 k-points, spin-polarised): 50 s on 16 vCPUs (AMD EPYC).", "r²SCAN+rVV10 single point (18 atoms, 96 k-points, spin-polarised): 46 s on 16 vCPUs (Intel Xeon).", "Together these used 26 vCPU-minutes."]}}